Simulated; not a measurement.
{"formula": "GeP", "space_group": "P-3m1", "property": "electric field gradients and quadrupole couplings", "method": {"name": "r²SCAN+rVV10", "program": "dft", "known_error": "In our tests on 74 crystals, 83 quadrupole couplings of various elements lay typically 10% from the measured ones, and within 25% four times in five, though small ones can be far off."}, "notes": ["The gradients are for atoms at rest. Vzz is the tensor's principal value of largest size. A coupling is the size of eQVzz/h, for the isotope's tabulated quadrupole moment Q (Stone, IAEA, INDC(NDS)-0833, 2021)."], "caution": "Some of these results are doubtful; see the notes after them.", "structure": {"cell": {"a": 3.762, "c": 6.39}, "sites": [["Ge", "2d", "1/3", "2/3", 0.1558], ["P", "2c", 0, 0, 0.3291]], "relaxed_in": "r²SCAN+rVV10", "starting_structure": "a calculated one from the Alexandria database"}, "values": {"sites": {"Ge": {"Vzz_1e21_V_per_m2": -5.09, "asymmetry": 0.0, "Vzz_axis": "along c", "isotope": "73Ge", "quadrupole_coupling_size_MHz": 24.1, "highest_NQR_line_MHz": 4.02}, "P": {"Vzz_1e21_V_per_m2": 5.5, "asymmetry": 0.0}}}, "ground_state": {"method": "r²SCAN+rVV10", "program": "dft", "energy_above_hull_meV_per_atom": 78, "magnetic_order": "none"}, "notes_on_the_results": {"notes": ["By Löwdin's projections, Ge's p orbital along the axis of Vzz holds 0.90 electrons, and the two across it 0.76 each on average. These counts move charge from anions to cations, so they compare only between sites with like neighbours, and to about 0.03 electron. In our tests an imbalance of under 0.2 electron followed the gradient poorly.", "At P, a coarser mesh of k-points may change the gradient by up to a quarter, or by 0.04 × 10²¹ V/m² where it is small.", "The remaining notes are on the crystal's structure and ground state.", "The crystal lies 78 meV per atom above another structure of this formula, a measured one (COD 1562070) in space group C2/m."]}, "run_times": {"this_property": ["r²SCAN+rVV10 single point with electric field gradients, 2 runs (4 atoms): 10 s (6,292 k-points) and 22 s (15,606 k-points) on 16 vCPUs (Intel Xeon).", "r²SCAN+rVV10 single point (4 atoms, 3,300 k-points): 36 s on 4 vCPUs (Intel Xeon).", "Together these used 11 vCPU-minutes."]}}